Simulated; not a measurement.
{"formula": "Rb2CaCe2S6", "space_group": "C2/m", "property": "band gap", "method": {"name": "HSE06, without phonons or spin–orbit coupling, but for the values that name the coupling", "program": "dft", "known_error": "In our three tests on gaps that end in an empty f level, HSE06 without spin–orbit coupling lay 0 to 1.1 eV above the measured optical gap."}, "notes": ["Coordinates of k are in the reciprocal axes of the conventional cell.", "The remaining notes are on the crystal's structure and ground state.", "r²SCAN leaves the 4f electron of trivalent Ce at the Fermi level, which can make an insulator a metal. A partly filled 4f shell has several states in r²SCAN, and a calculation can end in one that is up to 0.1 eV per atom above the lowest."], "caution": "The crystal's structure or ground state is in some doubt; see the notes after the results.", "structure": {"cell": {"a": 7.063, "b": 12.294, "c": 8.006, "beta": 106.36}, "sites": [["Rb", "4g", 0, 0.1619, 0], ["Ca", "2c", 0, 0, 0.5], ["Ce", "4h", 0, 0.3343, 0.5], ["S", "4i", 0.2838, 0, 0.3108], ["S", "8j", 0.2323, 0.1747, 0.6887]], "relaxed_in": "r²SCAN+rVV10", "starting_structure": "a calculated one from the Alexandria database"}, "values": {"band_gap_eV": 2.47, "gap_type": "indirect", "valence_top_at": "zone-boundary point k = (0.5, 0.5, 0)", "conduction_bottom_at": "zone-boundary point k = (0, 0, 0.5)", "least_direct_gap_eV": 2.57, "least_direct_gap_at": "zone-boundary point k = (0, 0, 0.5)", "band_gap_with_spin_orbit_eV": 2.39}, "ground_state": {"method": "r²SCAN+rVV10", "program": "dft", "energy_above_hull_meV_per_atom": 46, "band_gap_eV": 1.51, "magnetic_order": "none"}, "notes_on_the_results": {"notes": ["The gap with spin–orbit coupling is HSE06's, less the 0.08 eV that the coupling takes from the gap in r²SCAN on this structure.", "The remaining notes are on the crystal's structure and ground state.", "Its Ce comes out tetravalent, with no moment, which is doubtful in a compound without N, O, F or Cl: in our tests Ce was trivalent in all 30 such compounds that had a gap and a measured structure, though most of their formulas ask for that. So the real crystal, if it exists, may have moments on Ce, and then a narrower gap or none, whatever the method's usual error."]}, "run_times": {"this_property": ["HSE06 single point with band energies (11 atoms, 30 k-points, bands at 6 k-points): 2.9 min on 16 vCPUs (Intel Xeon).", "r²SCAN single point, 2 runs (11 atoms): 6 s (30 k-points) and 13 s (108 k-points) on 4 vCPUs (AMD EPYC).", "r²SCAN single point with band energies (11 atoms, 30 k-points, bands at 77 k-points): 5 s on 16 vCPUs (AMD EPYC).", "r²SCAN single point with band energies (11 atoms, 30 k-points, bands at 38 k-points): 22 s on 4 vCPUs (Intel Xeon).", "r²SCAN+SOC single point with band energies (11 atoms, 30 k-points, with a search for the band edges over many further k-points): 14 s on 16 vCPUs (AMD EPYC).", "Together these used 54 vCPU-minutes.", "Of these, the runs added for a study of the band edges with spin–orbit coupling (methods run: r²SCAN, r²SCAN+SOC) used 7.8 vCPU-minutes.", "A calculation may also rest on runs that weren't added for it."]}}